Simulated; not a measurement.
{"material": "amorphous Hf₄₇Zr₃₁Ti₂₂ oxide", "family": "amorphous high-κ oxides", "design": {"base": "Hf", "second": "Ti", "second_percent": 22, "third": "Zr", "third_percent": 31, "fourth": null, "fourth_percent": 0, "nitrogen": 0}, "nominal_atomic_percent": {"Hf": 15.67, "O": 66.67, "Ti": 7.33, "Zr": 10.33}, "method": "One cell of this glass, which learned potentials quenched from the melt and DFT then relaxed. One cell's values scatter about the glass's. Springs kept the hot anions from pairing. So fast a quench leaves more disorder than a real glass has, and the composition may really crystallise or unmix. VASP then calculated the cells in r²SCAN+rVV10 at one k-point, without spin. A cell counts as relaxed if no force is over 0.15 eV/Å. A learned potential proposes how the ions follow a strain or a field, and directions in which it slides are pinned. That can leave one cell's modulus a fifth too high. The moduli are Voigt's averages, an upper bound. Neighbours are counted within 1.32 times the cation's usual distance to its three nearest anions, and their means are over the cations. The mean bond length averages each kind of bond's median. The formation energy is from the elements' crystals and molecules, whose runs had their own cutoff and k-meshes, with no correction. The electrons' responses are plain r²SCAN's. The spectrum is of independent electrons on a finer mesh, with the empty bands raised by HSE06's shift. Tauc's line is fitted where α is 30,000 to 200,000 per cm, and no gap is given where it ends well below the cells' lowest transitions. The index is at 633 nm, from ε∞ in a finite field, with that spectrum's dispersion.", "check_against_measurements": {"summary": "Against measurements on dense films and bulk glasses of oxides and oxynitrides, this method's mean error, and its root-mean-square error in a change, were: density 1% low and 5% (45 cases); Young's modulus 18% low and 21% (29 cases); index 1% high and 3% (34 cases); dielectric constant κ 3% low and 37% (76 cases); Tauc gap 13% low and 23% (31 cases, and 1 with no value). Over amorphous materials of all sorts, they were 1% high and 2% for 50 bond lengths, and 1% high and 13% for 53 coordination numbers. No formation energy or thermal conductivity was compared.", "properties": {"density": {"bar": "met", "least_change_taken_as_resolved": "12%"}, "Young's modulus": {"bar": "missed, with an error in a change of 21% (23% among films), against a bar of 11% and 64% for predicting no change", "least_change_taken_as_resolved": "26%"}, "refractive index": {"bar": "missed, with an error in a change of 4.1% among films, against a bar of 3.5% and 19% for predicting no change", "least_change_taken_as_resolved": "7%"}, "dielectric constant κ": {"bar": "missed, with an error in a change of 37% (45% among films), against a bar of 15% and 90% for predicting no change", "least_change_taken_as_resolved": "57%"}, "Tauc gap": {"bar": "missed, with an error in a change of 23%, against a bar of 9% and 39% for predicting no change", "least_change_taken_as_resolved": "26%"}, "mean bond length": {"bar": "missed, with an error in a change of 2.7% among films, against a bar of 2% and 22% for predicting no change", "least_change_taken_as_resolved": "4%"}, "mean coordination number": {"bar": "missed, with an error in a change of 13% (15% among films), against a bar of 10% and 69% for predicting no change", "least_change_taken_as_resolved": "17%"}}}, "known_limit": "In the comparison with measurements, five of nine films with much La or Zr had a calculated κ of 1.6 to 1.8 times the measured one, though two of LaLuO₃ had a third too little. So a rise in κ that comes from adding either may not be real.", "atoms_in_the_cell": {"Hf": 16, "O": 66, "Ti": 7, "Zr": 10}, "density_g_per_cm3": 7.264, "youngs_modulus_gpa": 137.117, "mean_coordination": 6.424, "mean_bond_length_angstrom": 2.078, "formation_energy_ev_per_atom": -3.62, "static_dielectric_constant": 23.653, "refractive_index": 2.206, "tauc_gap_ev": 4.346, "bulk_modulus_gpa": 119.178, "shear_modulus_gpa": 52.405, "electronic_dielectric_constant": 4.687, "hse06_gap_between_levels_at_gamma_ev": 4.157, "failures": [], "structure_from_the_learned_potential": {"cubic_cell_side_angstrom": 10.598, "positions_angstrom": {"Hf": [[5.645, 3.172, 0.16], [7.94, 0.463, 1.226], [4.521, 6.581, 9.518], [8.021, 3.879, 2.221], [3.667, 3.781, 2.379], [4.409, 6.46, 4.632], [9.824, 9.988, 4.276], [4.141, 3.727, 7.192], [2.119, 4.485, 9.758], [0.435, 2.934, 1.915], [6.057, 1.871, 4.074], [9.234, 4.799, 9.704], [7.247, 9.938, 6.154], [7.485, 5.289, 6.802], [3.369, 0.247, 1.726], [9.668, 7.792, 6.771]], "O": [[5.949, 3.621, 2.283], [0.423, 6.27, 2.892], [6.254, 1.207, 5.993], [8.275, 0.683, 4.645], [9.115, 4.028, 5.995], [6.318, 5.973, 8.458], [2.984, 0.382, 3.666], [3.262, 8.08, 8.838], [9.554, 10.08, 2.27], [9.495, 8.57, 8.82], [2.691, 6.651, 0.202], [0.813, 3.345, 5.962], [2.842, 7.827, 4.0], [6.575, 1.267, 10.48], [8.987, 6.408, 5.414], [7.613, 8.064, 7.118], [3.294, 1.975, 6.543], [0.226, 7.865, 0.842], [4.267, 4.615, 0.129], [8.094, 8.758, 4.591], [9.437, 0.42, 10.339], [5.616, 8.428, 8.859], [3.71, 7.329, 6.336], [9.834, 4.597, 1.136], [1.931, 3.949, 1.06], [2.135, 9.2, 1.622], [9.043, 1.717, 6.858], [4.149, 2.109, 1.274], [3.92, 4.79, 5.54], [7.484, 0.101, 8.134], [1.317, 1.143, 1.404], [0.199, 3.504, 9.164], [5.386, 2.843, 8.758], [4.873, 9.475, 1.216], [0.315, 8.458, 4.94], [3.467, 0.295, 10.185], [7.475, 4.041, 0.218], [5.813, 7.515, 3.273], [5.469, 9.169, 5.864], [0.671, 1.28, 7.769], [9.966, 3.514, 3.552], [1.355, 6.118, 5.575], [3.432, 5.28, 8.35], [3.573, 5.749, 2.816], [0.222, 1.139, 4.496], [8.944, 6.119, 8.058], [5.887, 6.928, 0.445], [7.241, 9.282, 0.19], [6.417, 6.143, 5.235], [6.178, 3.736, 6.59], [9.477, 9.807, 6.472], [1.054, 9.913, 9.416], [4.227, 2.636, 4.026], [0.964, 7.752, 7.433], [1.889, 3.233, 3.365], [6.503, 0.596, 2.638], [0.587, 5.852, 9.51], [8.604, 6.554, 0.009], [8.425, 5.663, 3.066], [2.754, 2.804, 8.823], [2.619, 9.691, 6.649], [4.61, 0.097, 8.017], [8.988, 2.142, 1.693], [8.3, 3.606, 8.31], [8.111, 7.842, 2.205], [7.627, 3.06, 4.124]], "Ti": [[4.227, 8.973, 7.182], [9.484, 6.68, 1.62], [6.252, 8.204, 1.569], [7.549, 7.1, 4.014], [9.221, 2.305, 4.939], [10.355, 2.975, 7.414], [1.964, 7.895, 5.715]], "Zr": [[2.103, 7.181, 2.163], [5.411, 10.249, 9.839], [1.334, 7.74, 9.412], [0.39, 10.046, 0.798], [2.643, 0.83, 8.361], [2.305, 1.84, 4.802], [7.562, 7.668, 9.135], [9.75, 10.591, 8.375], [10.52, 5.147, 4.74], [6.968, 2.132, 7.731]]}}, "structure_relaxed_by_dft": {"cubic_cell_side_angstrom": 10.565, "positions_angstrom": {"Hf": [[5.581, 3.18, 0.153], [7.934, 0.508, 1.114], [4.502, 6.542, 9.491], [7.964, 3.85, 2.229], [3.677, 3.76, 2.468], [4.372, 6.492, 4.629], [9.736, 9.958, 4.213], [4.118, 3.736, 7.162], [2.113, 4.505, 9.754], [0.447, 2.942, 1.951], [6.068, 1.771, 4.137], [9.176, 4.712, 9.705], [7.278, 9.803, 6.163], [7.38, 5.262, 6.755], [3.384, 0.25, 1.71], [9.748, 7.529, 6.883]], "O": [[5.892, 3.682, 2.256], [0.432, 6.202, 2.956], [6.22, 1.084, 6.049], [8.17, 0.691, 4.644], [9.029, 3.989, 6.001], [6.273, 5.903, 8.422], [3.026, 0.323, 3.665], [3.285, 8.106, 8.835], [9.45, 10.097, 2.211], [9.514, 8.434, 8.844], [2.679, 6.638, 0.207], [0.808, 3.471, 6.036], [2.885, 7.805, 3.986], [6.555, 1.283, 10.279], [8.882, 6.379, 5.366], [7.651, 7.912, 7.094], [3.275, 1.984, 6.546], [0.228, 7.836, 0.888], [4.255, 4.65, 0.068], [8.018, 8.744, 4.492], [9.42, 0.408, 10.22], [5.625, 8.384, 8.75], [3.574, 7.351, 6.329], [9.828, 4.596, 1.148], [1.952, 3.954, 1.102], [2.162, 9.178, 1.549], [9.03, 1.633, 6.816], [4.128, 2.137, 1.282], [3.839, 4.814, 5.509], [7.55, 10.544, 8.107], [1.323, 1.142, 1.444], [0.219, 3.498, 9.179], [5.336, 2.888, 8.714], [4.885, 9.441, 1.225], [0.613, 8.713, 4.517], [3.494, 0.32, 10.162], [7.446, 4.002, 0.217], [5.788, 7.455, 3.229], [5.497, 8.991, 5.852], [0.689, 1.27, 7.71], [9.892, 3.508, 3.562], [0.873, 6.46, 5.851], [3.395, 5.29, 8.301], [3.566, 5.734, 2.821], [0.165, 1.167, 4.501], [8.905, 5.971, 8.038], [5.927, 6.928, 0.383], [7.227, 9.258, 0.161], [6.348, 6.117, 5.222], [6.162, 3.656, 6.558], [9.47, 9.58, 6.376], [1.09, 9.943, 9.433], [4.246, 2.569, 4.07], [1.009, 8.204, 7.44], [1.884, 3.179, 3.425], [6.493, 0.673, 2.538], [0.603, 5.894, 9.375], [8.592, 6.497, 0.01], [8.353, 5.638, 3.023], [2.742, 2.812, 8.83], [2.696, 9.794, 6.512], [4.631, 0.097, 7.985], [8.989, 2.153, 1.643], [8.326, 3.431, 8.346], [8.108, 7.813, 2.183], [7.551, 3.049, 4.114]], "Ti": [[4.265, 8.919, 7.164], [9.476, 6.621, 1.625], [6.268, 8.171, 1.567], [7.519, 7.057, 4.0], [9.138, 2.289, 4.946], [10.302, 2.943, 7.435], [1.943, 8.176, 5.695]], "Zr": [[2.088, 7.173, 2.199], [5.396, 10.162, 9.804], [1.354, 7.766, 9.416], [0.385, 10.033, 0.814], [2.658, 0.861, 8.352], [2.307, 1.732, 4.806], [7.547, 7.616, 9.125], [9.796, 10.455, 8.274], [10.467, 5.112, 4.815], [6.92, 2.019, 7.796]]}}, "run_times": ["melt and quench on the learned potential PET-MAD-S 1.6 (with VASP's single points, to correct its pressure), 6 runs (99 to 102 atoms): 7,498 to 9,341 s each on 4 vCPUs (AMD EPYC).", "r²SCAN+rVV10 relaxation in VASP, 6 runs (99 to 102 atoms): 521 to 7,362 s each on 16 vCPUs (AMD EPYC, Intel Xeon).", "r²SCAN response to a field in VASP, 4 runs (99 to 102 atoms): 1,019 to 2,091 s each on 16 vCPUs (AMD EPYC, Intel Xeon).", "r²SCAN+rVV10 force constants in VASP, 4 runs (99 to 102 atoms): 633 to 1,282 s each on 16 vCPUs (AMD EPYC, Intel Xeon).", "r²SCAN+rVV10 elastic constants in VASP, 6 runs (99 to 102 atoms): 1,131 to 3,731 s each on 16 vCPUs (AMD EPYC, Intel Xeon).", "HSE06 levels in VASP, 4 runs (99 to 102 atoms): 181 to 381 s each on 16 vCPUs (AMD EPYC, Intel Xeon).", "r²SCAN optical spectrum in VASP, 4 runs (99 to 102 atoms): 886 to 1,163 s each on 16 vCPUs (AMD EPYC, Intel Xeon)."]}